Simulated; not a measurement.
{"formula": "Fe(H3PO4)2(H2PO4)2", "space_group": "P-1", "property": "effective masses", "method": {"name": "r²SCAN+U+rVV10 without spin–orbit coupling or phonons, as the bare bands' conductivity masses, averaged over each edge's carriers at 300 K", "program": "The DFT code and BoltzTraP2 26.3.1"}, "notes": ["A carrier's mass is the harmonic mean over directions.", "The distance to the next band is the least at one k-point, among the states within 0.1 eV of the edge.", "A density-of-states mass is that of one band with both spins which would hold as many carriers.", "The moments are held in their order, which a real crystal may have lost at 300 K. Another order, even of nearly the same energy, can halve or double a heavy mass.", "Values are capped at 50 mₑ. A heavier mass is only rough, and the interpolation's noise can make it far too light.", "These masses can depend strongly on the U, and with the same U two codes differed by a quarter in one of our tests. Real carriers in such a crystal may hop as small polarons, which are left out.", "Coordinates of k are in the reciprocal axes of the conventional cell.", "The remaining notes are on the crystal's structure and ground state.", "In our tests on oxides, the gap in r²SCAN with a U missed measured ones by 0.5 eV on average, and was about as often too wide as too narrow.", "r²SCAN+U+rVV10 can choose the wrong magnetic order, or give one to a crystal that really has none."], "caution": "Some of these results are doubtful; see the notes after them.", "values": {"electron_mass_mₑ": "over 50", "electron_masses_by_direction_mₑ": {"at 13° from [110]": "over 50", "at 9° from [1−10]": "over 50", "at 5° from c": "over 50"}, "electron_density_of_states_mass_mₑ": 17, "effective_density_of_conduction_states_at_300_K_per_cm3": 1.8e+21, "conduction_bottom_at": "zone-boundary point k = (0.5, 0, −0.5)", "distance_to_the_next_conduction_band_of_its_spin_eV": 0.01, "distance_to_the_conduction_bottom_of_the_other_spin_eV": 0.35, "hole_mass_mₑ": "over 50", "hole_masses_by_direction_mₑ": {"at 2° from [110]": "over 50", "at 12° from [101]": "over 50", "at 6° from [1−1−1]": "over 50"}, "hole_density_of_states_mass_mₑ": 23, "effective_density_of_valence_states_at_300_K_per_cm3": 2.7e+21, "valence_top_at": "zone-boundary point k = (0, 0.5, −0.5)", "distance_to_the_next_valence_band_of_its_spin_eV": 2.35, "distance_to_the_valence_top_of_the_other_spin_eV": 1.46}, "structure": {"cell": {"a": 5.269, "b": 7.135, "c": 7.993, "alpha": 100.25, "beta": 97.14, "gamma": 92.13}, "sites": [["Fe", "1a", 0, 0, 0], ["H", "2i", 0.0119, 0.6331, 0.7539], ["H", "2i", 0.2347, 0.1339, 0.5787], ["H", "2i", 0.3418, 0.3208, 0.9625], ["H", "2i", 0.3648, 0.9116, 0.2663], ["H", "2i", 0.4001, 0.42, 0.362], ["P", "2i", 0.0477, 0.3269, 0.7488], ["P", "2i", 0.4329, 0.8269, 0.7697], ["O", "2i", 0.0958, 0.4941, 0.2816], ["O", "2i", 0.1131, 0.2337, 0.5675], ["O", "2i", 0.1134, 0.8093, 0.1782], ["O", "2i", 0.1613, 0.8212, 0.8146], ["O", "2i", 0.2996, 0.3982, 0.8697], ["O", "2i", 0.3547, 0.1692, 0.0836], ["O", "2i", 0.4428, 0.6487, 0.6247], ["O", "2i", 0.4694, 0.0084, 0.6865]], "relaxed_in": "r²SCAN+U+rVV10 (U = 2.5 eV on Fe)", "starting_structure": "a guess, made by putting other elements into another crystal's structure, and relaxing or resizing it with learned potentials"}, "ground_state": {"method": "r²SCAN+U+rVV10", "program": "dft", "energy_above_hull_meV_per_atom": 0, "magnetic_order": "ferromagnetic", "kind_of_order_is_decided_in_this_method": false}, "notes_on_the_results": {"notes": ["Electrons, whose edge lies at the zone-boundary point k = (0.5, 0, −0.5): 98 mₑ at 13° from [110], 100 at 9° from [1−10] and 550 at 5° from c, with a harmonic mean of 140. Their density-of-states mass, that of one band with both spins which would hold as many carriers as all their valleys do, is 17.3 mₑ. At the edge's own wavevector, the next band of its spin lies 0.08 eV higher. Among the states within 0.1 eV of the edge, that vertical distance falls to about 0.01 eV. The other spin's edge lies about 0.35 eV higher.", "The valence band comes within 0.02 eV of its top at the zone-boundary point k = (0.5, 0, −0.5) too.", "Holes, whose edge lies at the zone-boundary point k = (0, 0.5, −0.5): 470 mₑ at 2° from [110], 8100 at 12° from [101] and 13000 at 6° from [1−1−1], with a harmonic mean of 1300. Their band comes within 0.02 eV of that edge at the zone-boundary point k = (0.5, 0, −0.5), where the gap counts as direct. Their density-of-states mass, that of one band with both spins which would hold as many carriers as all their valleys do, is 22.6 mₑ. At the edge's own wavevector, the next band of its spin lies 2.36 eV lower. Among the states within 0.1 eV of the edge, that vertical distance falls to about 2.35 eV. The other spin's edge lies about 1.46 eV lower.", "The remaining notes are on the crystal's structure and ground state.", "The magnetic order is undecided, since the lowest states are too close to rank with confidence."], "on_the_method": {"known_error": "We have no test on magnets or on bands as narrow as its electrons' and holes', whose masses depend strongly on the functional and the U, and whose real carriers often hop as small polarons."}}, "run_times": {"this_property": ["r²SCAN+U+rVV10 single point with band energies, 4 runs (31 atoms, 150 k-points, spin-polarised): from 59 s (bands at 98 k-points) to 83 s (bands at 320 k-points) on 16 vCPUs, summing to 4.6 min.", "BoltzTraP2, band interpolation and Boltzmann transport (31 atoms, 5 bands, 130 irreducible k-points): 3 s on 4 vCPUs (AMD EPYC).", "Together these used 74 vCPU-minutes."]}}